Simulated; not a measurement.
{"formula": "CaNb3O8", "space_group": "Cm", "property": "a calculation that gave no result", "of": {"calculation": "the phonons' Boltzmann equation", "settings": {"functional": "r2SCAN", "temperature": 300, "grain": 100}}, "method": {"name": "the phonons' Boltzmann equation, for the crystal as relaxed in r²SCAN", "program": "dft"}, "notes": ["The remaining notes are on the crystal's structure and ground state.", "Without a U, r²SCAN can turn an insulating oxide or halide with moments into a metal.", "r²SCAN can give a metal moments that are too large, or that the real one lacks, and can choose the wrong order."], "caution": "The crystal's structure or ground state is in some doubt; see the notes after the results.", "structure": {"cell": {"a": 13.183, "b": 3.917, "c": 6.931, "beta": 105.27}, "sites": [["Ca", "2a", 0, 0, 0], ["Nb", "2a", 0.0973, 0, 0.5838], ["Nb", "2a", 0.2967, 0, 0.0075], ["Nb", "2a", 0.3896, 0, 0.5821], ["O", "2a", 0.0719, 0, 0.3218], ["O", "2a", 0.1514, 0, 0.914], ["O", "2a", 0.2503, 0, 0.6389], ["O", "2a", 0.3388, 0, 0.2988], ["O", "2a", 0.4255, 0, 0.9027], ["O", "2a", 0.5555, 0, 0.6101], ["O", "2a", 0.8161, 0, 0.0097], ["O", "2a", 0.937, 0, 0.62]], "relaxed_in": "r²SCAN", "starting_structure": "a calculated one from the Alexandria database"}, "ground_state": {"method": "r²SCAN", "program": "dft", "energy_above_hull_meV_per_atom": 97, "magnetic_order": "ferromagnetic", "kind_of_order_is_decided_in_this_method": false}, "notes_on_the_results": {"notes": ["The conductivity isn't settled, since in 39 of the 71 pairs of displaced supercells the electrons settled with other magnetic moments than the crystal's at rest. The supercells have other k-points and another smearing than the ground state, which can change a metal's moments too.", "The remaining notes are on the crystal's structure and ground state.", "The magnetic order is undecided, since the lowest states are too close to rank with confidence.", "The gap depends on the order: in r²SCAN and on the same k-points, another state, with opposed spins and no net moment, has a gap of 0.26 eV."]}, "run_times": {"this_calculation": ["Drawing of randomly displaced supercells: 1 s on 4 vCPUs (AMD EPYC).", "r²SCAN single point, 146 runs (spin-polarised): from 28 s (36 atoms, 3×3×3 k-mesh) to 2.7 min (60 atoms, 4×4×4 k-mesh) on 16 vCPUs (AMD EPYC), summing to 2.3 h.", "Together these used 36 vCPU-hours."]}}